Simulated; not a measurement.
{"formula": "Cu2MgGeSe4", "space_group": "I-42m", "property": "elastic stiffness", "method": {"name": "r²SCAN, from the stresses under strains of about 1% with the atoms relaxed, at 0 K", "program": "dft", "known_error": "In our tests of r²SCAN on semiconductors and insulators without moments, the bulk modulus was typically 6% from the measured one (167 crystals), and the shear modulus 4%, mostly too high (57)."}, "notes": ["The constants are the independent ones, in Voigt's notation, with x along a and y in the plane of a and b.", "The first three moduli are a polycrystal's, as Hill's means of Reuss's and Voigt's bounds, and they give the sound speeds and the Debye temperature. The hydrostatic bulk modulus is a single crystal's, in the limit of zero pressure. The minimum conductivity is Cahill's estimate of what vibrations alone would carry in the same solid fully disordered, at high temperature, and isn't the crystal's.", "An elastically stable crystal can still have unstable vibrations.", "The remaining notes are on the crystal's structure and ground state.", "r²SCAN puts Cu's and Ag's filled d levels too high, so such a compound's gap is typically 0.6 to 1.1 eV too narrow, and can close."], "structure": {"cell": {"a": 5.72, "c": 11.06}, "sites": [["Cu", "4d", 0, 0.5, 0.25], ["Mg", "2a", 0, 0, 0], ["Ge", "2b", 0, 0, 0.5], ["Se", "8i", 0.2357, 0.2357, 0.3678]], "relaxed_in": "r²SCAN", "starting_structure": "a calculated one, made by putting other elements into a structure from the Materials Project or the Crystallography Open Database and relaxing it with the learned potential PET-OMat"}, "values": {"bulk_modulus_GPa": 63.2, "shear_modulus_GPa": 25.0, "young_modulus_GPa": 66.3, "poisson_ratio": 0.33, "elastically_stable": true, "elastic_constants_GPa": {"C11": 85.2, "C12": 55.4, "C13": 52.1, "C33": 80.3, "C44": 34.6, "C66": 35.8}, "density_g_per_cm3": 4.96, "hydrostatic_bulk_modulus_GPa": 63.1, "bulk_modulus_bounds_GPa": [63.1, 63.3], "shear_modulus_bounds_GPa": [23.0, 27.1], "universal_anisotropy_index": 0.89, "bulk_over_shear_modulus": 2.53, "young_moduli_along_x_y_z_GPa": [42.3, 42.3, 41.7], "linear_compressibilities_along_x_y_z_per_TPa": [4.81, 4.81, 6.21], "longitudinal_sound_speed_km_per_s": 4.41, "transverse_sound_speed_km_per_s": 2.25, "mean_sound_speed_km_per_s": 2.52, "debye_temperature_K": 265, "minimum_lattice_thermal_conductivity_W_per_m_K": 0.62}, "ground_state": {"method": "r²SCAN", "program": "dft", "energy_above_hull_meV_per_atom": 18, "magnetic_order": "none"}, "run_times": {"this_property": ["r²SCAN relaxation in a fixed cell for the elastic constants (8 atoms, 12×12×12 k-mesh, 6 steps): 3.0 min on 16 vCPUs (AMD EPYC 9R45).", "r²SCAN relaxation in a fixed cell for the elastic constants (8 atoms, 12×12×12 k-mesh, 6 steps): 54 s on one H100 GPU.", "r²SCAN relaxation in a fixed cell for the elastic constants, 2 runs (8 atoms, 12×12×12 k-mesh): 14 min (5 steps) and 20 min (6 steps) on 4 vCPUs.", "Together these used 3.1 vCPU-hours and 54 s of an H100."]}}